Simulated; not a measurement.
{"formula": "MnV2O4", "space_group": "I4_1/a", "property": "surface energy and band edges", "of": {"face": "(1 1 0)", "terminations": ["half a plane of Mn, with 2 O at 0.96 Å beneath it as cut", "half a plane of Mn, with 2 O at 0.96 Å beneath it as cut"]}, "method": {"name": "r²SCAN+U (U = 1.7 eV on Mn and 1 eV on V) on a slab", "program": "dft", "known_error": "Magnets with a gap are untested, and on ten faces of other crystals ionisation energies were on average 0.8 eV too low in r²SCAN and 0.4 eV off in HSE06, and up to 1.7 and 1.1 too low. No slab in those tests had a U."}, "notes": ["Those differ slightly, which adds to the error of any difference between the runs, and can by itself fail a check.", "The slab was started in the crystal's magnetic order, and no other was tried at the face.", "The band edges are the crystal's own, and leave out the face's states in the gap, which either side may hold.", "The moments are sizes, for each element's outermost atoms, however deep those lie. Each is within a sphere whose radius is about 0.4 of its atom's shortest bond, so a change in that bond at the face changes the value by that alone.", "The cut leaves half of one plane on each side, and a face that ends in a whole plane can have very different values.", "The cut breaks 11.1 V–O (2.00 to 2.08 Å) and 5.6 Mn–O (2.04 Å) bonds per nm², for the two new faces together.", "The slab's two sides end in the same planes, but their atoms may lie differently, so its energy and stress are their means, and any pair of numbers has one for each.", "The slab is bare and stoichiometric. A learned potential (PET-OMat) chose its cut and starting positions, from which r²SCAN+U relaxed it, with its middle held. A reconstruction may have been missed.", "The remaining notes are on the crystal's structure and ground state.", "In our tests on oxides, the gap in r²SCAN with a U missed measured ones by 0.5 eV on average, and was about as often too wide as too narrow.", "r²SCAN+U can choose the wrong magnetic order, or give one to a crystal that really has none.", "With a U, an order of the d orbitals can distort a crystal far more than it really does."], "caution": "Some of these results are doubtful; see the notes after them.", "values": {"mean_surface_energy_J_per_m2": 1.46, "ionisation_energy_eV": [3.99, 4.08], "electron_affinity_eV": [2.63, 2.73], "filled_surface_states_above_valence_top_eV": 0.22, "empty_surface_states_below_conduction_bottom_eV": 0.1, "mean_tensile_surface_stress_averaged_over_directions_N_per_m": 0.7, "outer_atoms_move_out_from_slab_middle_A": [{"Mn": -0.66}, {"Mn": -0.68}], "moment_within_spheres_of_topmost_atoms_μB": [{"Mn": 3.95, "V": 1.45}, {"Mn": 3.94, "V": 1.44}], "their_moment_within_spheres_in_the_crystal_μB": [{"Mn": 4.02, "V": 1.51}, {"Mn": 4.02, "V": 1.51}]}, "structure": {"origin_choice": 2, "cell": {"a": 6.107, "c": 8.327}, "sites": [["Mn", "4a", 0, 0.25, 0.125], ["V", "8d", 0, 0, 0.5], ["O", "16f", 0.0083, 0.0287, 0.7401]], "relaxed_in": "r²SCAN+U (U = 1.7 eV on Mn and 1 eV on V)", "starting_structure": "a measured one from the Crystallography Open Database", "slab": {"atoms": 140, "thickness_A": 21.6, "surface_cell": {"a": 6.0, "b": 12.0, "gamma": 87.9}}}, "ground_state": {"method": "r²SCAN+U", "program": "dft", "energy_above_hull_meV_per_atom": 0, "magnetic_order": "ferrimagnetic"}, "notes_on_the_results": {"notes": ["Relaxing forms new Mn–O bonds of 2.15 Å in place of severed ones.", "It moves Mn atoms by up to 1.2 Å, so the values are of a face that has rearranged, and may no longer end as it was cut.", "A calculation of the band edges in HSE06 failed.", "In the slab's middle, the orbitals that have a U started from the crystal's own filling. Near its faces they went on from a thinner slab's, which had started from that too. The free atoms were slightly shaken. Some or all of the outer V ions ended in another filling than the crystal's. The outer ions' other fillings weren't searched, and one may lie lower.", "Another cut of this face gives 1.45 J/m².", "The remaining notes are on the crystal's structure and ground state.", "The crystal's relaxation began in space group Fd-3m with 14 atoms in the primitive cell, and didn't keep that symmetry."]}, "run_times": {"this_property": ["The learned potential PET-OMat, first guess at the structure, which DFT may not use (14 atoms): 8 s on 4 vCPUs (AMD EPYC).", "The learned potential PET-OMat, screening and relaxations of candidate slabs, 3 runs (at most 96 atoms): from 2.5 min (1 face) to 4.7 min (13 faces) on 16 vCPUs (AMD EPYC), summing to 10 min.", "r²SCAN+U single point, 27 runs (spin-polarised): from 16 s (28 atoms, 54 k-points) to 32 min (140 atoms, 9 k-points, cell with vacuum) on 16 vCPUs, summing to 2.0 h.", "r²SCAN+U single point, 4 runs (spin-polarised): from 21 s (14 atoms, 80 k-points) to 62 s (28 atoms, 40 k-points) on 4 vCPUs (AMD EPYC), summing to 2.4 min.", "r²SCAN+U single point, 7 runs (spin-polarised, cell with vacuum): from 6.2 min (70 atoms, 100 k-points) to 2.1 h (140 atoms, 49 k-points) on 32 vCPUs, summing to 4.2 h.", "r²SCAN+U relaxation in a fixed cell, 15 runs (spin-polarised): from 27 s (14 atoms, 80 k-points, 6 steps) to 20 min (84 atoms, 4 k-points, cell with vacuum, 26 steps) on 16 vCPUs (AMD EPYC), summing to 99 min.", "r²SCAN+U relaxation in a fixed cell, 2 runs (spin-polarised, cell with vacuum): 14 min (140 atoms, 12 k-points, 8 steps) and 17 min (70 atoms, 49 k-points, 14 steps) on 32 vCPUs (AMD EPYC).", "r²SCAN+U single point with band energies, 3 runs (140 atoms, spin-polarised, cell with vacuum): from 11 min (9 k-points, bands at 20 k-points) to 12 min (8 k-points, bands at 22 k-points) on 16 vCPUs (AMD EPYC), summing to 35 min.", "r²SCAN+U single point with band energies (14 atoms, 4×4×4 k-mesh, bands at 1 k-point, spin-polarised): 11 s on 4 vCPUs (AMD EPYC).", "r²SCAN+U single point with band energies (140 atoms, 15 k-points, bands at 17 k-points, spin-polarised, cell with vacuum): 8.6 min on 32 vCPUs (AMD EPYC).", "HSE06 single point with band energies (14 atoms, 4×4×4 k-mesh, bands at 2 k-points, spin-polarised): 50 s on 16 vCPUs (Intel Xeon).", "HSE06 single point, with its SCF unconverged, 4 runs (84 atoms, spin-polarised, cell with vacuum): from 14 min to 27 min (both of those: 6 k-points) on 32 vCPUs (AMD EPYC), summing to 72 min.", "HSE06 single point, with its SCF unconverged (42 atoms, 16 k-points, spin-polarised, cell with vacuum): 9.6 min on 16 vCPUs (AMD EPYC).", "HSE06 single point, unfinished, 3 runs (84 atoms, spin-polarised, cell with vacuum): from 5.0 h (4 k-points) to 5.0 h (6 k-points) on 32 vCPUs, summing to 15 h.", "r²SCAN+U relaxation in a fixed cell (14 atoms, 1,400 k-points, spin-polarised, 7 steps): 48 min on 16 vCPUs (AMD EPYC).", "HSE06 single point (42 atoms, 16 k-points, spin-polarised, cell with vacuum): 4.6 h on 16 vCPUs (AMD EPYC).", "HSE06 single point (84 atoms, 4 k-points, spin-polarised, cell with vacuum): 4.3 h on 32 vCPUs (AMD EPYC).", "Together these used 973 vCPU-hours.", "These runs were for 7 cuts of its faces together."]}}